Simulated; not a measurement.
{"formula": "BaLaAgTe3", "space_group": "Cmcm", "property": "spin–orbit splittings at the band edges", "method": {"name": "r²SCAN with spin–orbit coupling", "program": "dft", "known_error": "In our tests on 11 semiconductors with no atom heavier than tellurium, r²SCAN's split-off energies were typically 5% under the measured ones (in Carrier and Wei, arXiv:cond-mat/0403409), while its gaps are usually too narrow, and its spin splittings have had only one test against measurement (Sakano et al., arXiv:1205.3005)."}, "notes": ["The bands, and so the gap, were made self-consistent with spin–orbit coupling, with no atom moved.", "The crystal has an inversion, which with time reversal keeps every level twofold, so no band's spins are split.", "Coordinates of k are in the reciprocal axes of the conventional cell.", "The remaining notes are on the crystal's structure and ground state.", "r²SCAN+rVV10 puts Cu's and Ag's filled d levels too high, so such a compound's gap is typically 0.6 to 1.1 eV too narrow, and can close.", "With spin–orbit coupling a gap in r²SCAN+rVV10 is usually too narrow, so it needn't be nearer the real one than the gap without."], "values": {"r²SCAN_gap_without_the_coupling_eV": 1.32, "r²SCAN_gap_with_the_coupling_eV": 1.11, "valence_top_at": "Γ", "conduction_bottom_at": "zone-boundary point k = (0, 1, 0)", "valence_spin_splitting_meV": 0, "valence_spin_splitting_coefficient_α_eV_Å": 0, "conduction_spin_splitting_meV": 0, "conduction_spin_splitting_coefficient_α_eV_Å": 0}, "structure": {"cell": {"a": 4.611, "b": 15.068, "c": 11.797}, "sites": [["Ag", "4c", 0, 0.4708, 0.25], ["Ba", "4c", 0, 0.7529, 0.25], ["La", "4a", 0, 0, 0], ["Te", "4c", 0, 0.0815, 0.25], ["Te", "8f", 0, 0.357, 0.0612]], "relaxed_in": "r²SCAN+rVV10", "starting_structure": "a calculated one from the Alexandria database"}, "ground_state": {"method": "r²SCAN+rVV10", "program": "dft", "energy_above_hull_meV_per_atom": 0, "magnetic_order": "none"}, "notes_on_the_results": {"notes": ["Without the coupling, the valence edge at Γ has three levels within 79 meV. With it, the second pair of levels there lies 50 meV lower than the first, and the third 520 meV lower. The closest fit to one threefold level has a split-off energy of 491 meV. That doesn't count as a value, since without the coupling another level lies 530 meV lower, and the coupling here may be strong enough to mingle the two.", "Without the coupling, the conduction edge isn't a threefold level that lies clear of the other bands, so it gets no split-off energy."]}, "run_times": {"this_property": ["r²SCAN single point, 2 runs (12 atoms): 14 s (24 k-points) and 40 s (96 k-points) on 4 vCPUs (AMD EPYC).", "r²SCAN single point with band energies (12 atoms, 24 k-points, bands at 49 k-points): 12 s on 16 vCPUs (AMD EPYC).", "r²SCAN single point with band energies (12 atoms, 24 k-points, bands at 8 k-points): 22 s on 4 vCPUs (AMD EPYC).", "r²SCAN+SOC single point with band energies (12 atoms, 24 k-points, with a search for the band edges): 6.8 min on 16 vCPUs (AMD EPYC).", "Together these used 1.9 vCPU-hours."]}}